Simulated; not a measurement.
{"formula": "GeNb2O6", "space_group": "Cc", "property": "band gap under pressure", "method": {"name": "r²SCAN, from cells of slightly less and more volume with the shape and atoms relaxed, at 0 K", "program": "dft", "known_error": "In our tests of r²SCAN on nine mostly stiff crystals without moments, the gap's dE/d ln V was on average 1.0 eV from the measured one and its dE/dP 7 meV per GPa, though a soft crystal's error per GPa can be many times that."}, "notes": ["The remaining notes are on the crystal's structure and ground state.", "The gap in r²SCAN is typically 20 to 30% too narrow, by our tests."], "caution": "Some of these results are doubtful; see the notes after them.", "values": {"gap_slope_with_pressure_meV_per_GPa": -3.9, "gap_slope_with_log_volume_eV": 0.42, "least_direct_gap_slope_with_log_volume_eV": 0.18, "hydrostatic_bulk_modulus_GPa": 109}, "structure": {"cell": {"a": 16.862, "b": 4.876, "c": 5.574, "beta": 89.99}, "sites": [["Ge", "4a", 0, 0.1895, 0], ["Nb", "4a", 0.1627, 0.2457, 0.3805], ["Nb", "4a", 0.3255, 0.2567, 0.0232], ["O", "4a", 0.0599, 0.077, 0.2946], ["O", "4a", 0.1321, 0.4588, 0.6309], ["O", "4a", 0.2083, 0.0612, 0.0457], ["O", "4a", 0.2713, 0.4371, 0.3423], ["O", "4a", 0.3483, 0.0415, 0.7598], ["O", "4a", 0.4213, 0.4253, 0.0756]], "relaxed_in": "r²SCAN", "starting_structure": "a guess, made by putting other elements into another crystal's structure, and relaxing or resizing it with learned potentials"}, "ground_state": {"method": "r²SCAN", "program": "dft", "energy_above_hull_meV_per_atom": 17, "band_gap_eV": 2.08, "magnetic_order": "none"}, "notes_on_the_results": {"notes": ["With 2% less and more volume (steps of 0.02 in ln V), and the shape and atoms relaxed, the pressure changes by +2.25 and −2.10 GPa, which is a bulk modulus of 109 GPa. Each 1% of volume changes a by 0.36%, b by 0.26% and c by 0.38%, and the angles too.", "The r²SCAN gap changes by −7 meV when squeezed and by +10 meV when stretched, so dE/d ln V is 0.42 eV and dE/dP is −3.9 meV per GPa.", "The least direct gap changes by −1 meV when squeezed and by +6 meV when stretched, so its dE/d ln V is 0.18 eV and its dE/dP is −1.6 meV per GPa. The two sides differ, so that slope is rough.", "A slope of under 1 eV in the volume is within the method's error, so even its sign is unsure."]}, "run_times": {"this_property": ["r²SCAN relaxation in a fixed cell, 7 runs (18 atoms, 192 k-points): from 16 s (4 steps) to 41 s (7 steps) on 16 vCPUs (AMD EPYC), summing to 3.2 min.", "r²SCAN single point with band energies, 2 runs (18 atoms, 36 k-points, bands at 50 k-points): 8 to 9 s each on 16 vCPUs (AMD EPYC).", "r²SCAN single point with band energies (18 atoms, 36 k-points, bands at 40 k-points): 14 s on 4 vCPUs (AMD EPYC).", "Together these used 57 vCPU-minutes."]}}